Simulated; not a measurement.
{"formula": "LiTaCl6", "space_group": "P-31m", "property": "electric field gradients and quadrupole couplings", "method": {"name": "r²SCAN+rVV10", "program": "dft", "known_error": "In our tests on 74 crystals, 83 quadrupole couplings of various elements lay typically 10% from the measured ones, and within 25% four times in five, though small ones can be far off."}, "notes": ["The gradients are for atoms at rest. Vzz is the tensor's principal value of largest size. A coupling is the size of eQVzz/h, for the isotope's tabulated quadrupole moment Q (Stone, IAEA, INDC(NDS)-0833, 2021).", "Spin–orbit coupling is left out, which can move the gradients at and beside Ta. In our tests it moved some heavy elements' by next to nothing, and Bi's in Bi₂Se₃ by over half.", "The remaining notes are on the crystal's structure and ground state.", "The gap of a halide in r²SCAN+rVV10 is typically 25 to 35% too narrow, by our tests."], "structure": {"cell": {"a": 6.153, "c": 6.11}, "sites": [["Li", "1a", 0, 0, 0], ["Ta", "1b", 0, 0, 0.5], ["Cl", "6k", 0.309, 0, 0.2714]], "relaxed_in": "r²SCAN+rVV10", "starting_structure": "a calculated one from the Alexandria database"}, "values": {"sites": {"Li": {"Vzz_1e21_V_per_m2": 0.05, "asymmetry": 0.0, "isotope": "7Li", "quadrupole_coupling_size_MHz": 0.048, "highest_NQR_line_MHz": 0.024}, "Ta": {"Vzz_1e21_V_per_m2": -3.25, "asymmetry": 0.0, "isotope": "181Ta", "quadrupole_coupling_size_MHz": 249, "highest_NQR_line_MHz": 53.4}, "Cl": {"Vzz_1e21_V_per_m2": 7.79, "asymmetry": 0.51, "Vzz_axis": "towards a neighbouring Ta", "isotope": "35Cl", "quadrupole_coupling_size_MHz": 15.4, "highest_NQR_line_MHz": 8.03}}}, "ground_state": {"method": "r²SCAN+rVV10", "program": "dft", "energy_above_hull_meV_per_atom": 37, "magnetic_order": "none"}, "notes_on_the_results": {"notes": ["By Löwdin's projections, Cl's p orbital along the axis of Vzz holds 1.70 electrons, and the two across it 1.84 each on average. These counts move charge from anions to cations, so they compare only between sites with like neighbours, and to about 0.03 electron. In our tests an imbalance of under 0.2 electron followed the gradient poorly.", "The remaining notes are on the crystal's structure and ground state.", "The crystal's relaxation began in space group C2/m with 8 atoms in the primitive cell, and ended within 0.03 Å of the higher symmetry of space group P-31m.", "The crystal lies 37 meV per atom above another structure of this formula, one from our own calculations in space group R3."]}, "run_times": {"this_property": ["r²SCAN+rVV10 single point with electric field gradients (8 atoms, 192 k-points): 15 s on 4 vCPUs (Intel Xeon).", "r²SCAN+rVV10 single point (8 atoms, 192 k-points): 13 s on 4 vCPUs (Intel Xeon).", "Together these used 1.9 vCPU-minutes."]}}